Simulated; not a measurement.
{"formula": "K2TcI6", "space_group": "P2_1/c", "property": "effective masses", "method": {"name": "r²SCAN+rVV10 without spin–orbit coupling or phonons, as the bare bands' conductivity masses, averaged over each edge's carriers at 300 K", "program": "The DFT code and BoltzTraP2 26.3.1", "known_error": "We have no test on magnets or on bands as narrow as its holes', whose masses depend strongly on the functional, and whose real carriers often hop as small polarons."}, "notes": ["A carrier's mass is the harmonic mean over directions.", "The distance to the next band is the least at one k-point, among the states within 0.1 eV of the edge.", "Spin–orbit coupling on its heavy atoms can change the masses markedly.", "The moments are held in their order, which a real crystal may have lost at 300 K. Another order, even of nearly the same energy, can halve or double a heavy mass.", "Values are capped at 50 mₑ. A heavier mass is only rough, and the interpolation's noise can make it far too light.", "Coordinates of k are in the reciprocal axes of the conventional cell.", "The remaining notes are on the crystal's structure and ground state.", "Without a U, the gap in r²SCAN+rVV10 of a compound with moments on an open d shell can be several times too narrow.", "With spin–orbit coupling a gap in r²SCAN+rVV10 is usually too narrow, so it needn't be nearer the real one than the gap without.", "r²SCAN+rVV10 can choose the wrong magnetic order, or give one to a crystal that really has none."], "caution": "The crystal's structure or ground state is in some doubt; see the notes after the results.", "structure": {"cell": {"a": 7.715, "b": 7.965, "c": 13.52, "beta": 124.19}, "sites": [["K", "4e", 0.2777, 0.0705, 0.7508], ["Tc", "2a", 0, 0, 0], ["I", "4e", 0.1696, 0.501, 0.7408], ["I", "4e", 0.2216, 0.7128, 0.0288], ["I", "4e", 0.3259, 0.1943, 0.0361]], "relaxed_in": "r²SCAN+rVV10", "starting_structure": "a measured one from the Crystallography Open Database"}, "values": {"electron_mass_mₑ": 1.8, "electron_masses_by_direction_mₑ": {"along b": 1.1, "along a": 1.3, "normal to the ab plane": "over 50"}, "electron_density_of_states_mass_mₑ": 2.4, "effective_density_of_conduction_states_at_300_K_per_cm3": 9.4e+19, "conduction_bottom_at": "zone-boundary point k = (0, 0, 0.5)", "distance_to_the_next_conduction_band_of_its_spin_eV": 0.06, "hole_mass_mₑ": 3.2, "hole_masses_by_direction_mₑ": {"at 6° from the normal to the ab plane": 2.5, "at 6° from a": 3.5, "along b": 3.9}, "hole_density_of_states_mass_mₑ": 6.5, "effective_density_of_valence_states_at_300_K_per_cm3": 4.2e+20, "valence_top_at": "Γ", "distance_to_the_next_valence_band_of_its_spin_eV": 0.0}, "ground_state": {"method": "r²SCAN+rVV10", "program": "dft", "energy_above_hull_meV_per_atom": 0, "magnetic_order": "antiferromagnetic"}, "notes_on_the_results": {"notes": ["The conduction band comes within 0.02 eV of its bottom at Γ too.", "Electrons, whose edge lies at the zone-boundary point k = (0, 0, 0.5): 1.10 mₑ along b, 1.29 along a and 150 normal to the ab plane, with a harmonic mean of 1.77. Their band comes within 0.02 eV of that edge at Γ, where the gap counts as direct. Their density-of-states mass, with all bands and valleys, is 2.41 mₑ. At the edge's own wavevector, the next band of its spin lies 0.23 eV higher. Among the states within 0.1 eV of the edge, that vertical distance falls to about 0.06 eV.", "The remaining notes are on the crystal's structure and ground state.", "An estimate puts this formula's other structure higher. It rests on a stored DFT result in the DFT code's r²SCAN, shifted by a fit to the scale of the DFT code's r²SCAN+rVV10. Only the shift depends on a structure that a learned potential relaxed.", "The ground state's band edges weren't searched for again with spin–orbit coupling, so its gap with that may be too wide."]}, "run_times": {"this_property": ["r²SCAN+rVV10 single point with band energies, 6 runs (18 atoms, 60 k-points, spin-polarised): from 36 s (bands at 1 k-point) to 3.0 min (bands at 320 k-points) on 16 vCPUs (AMD EPYC), summing to 12 min.", "BoltzTraP2, band interpolation and Boltzmann transport (18 atoms, 26 bands, 566 irreducible k-points): 10 s on 4 vCPUs (AMD EPYC).", "Together these used 3.1 vCPU-hours."]}}